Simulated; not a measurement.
{"material": "amorphous Hf₀.₆Si₀.₄O₁.₄₅N₀.₃₆ on InAlAs₂", "family": "amorphous insulators on silicon, germanium and other cubic channels", "design": {"channel": "InAlAs2", "host": "Hf", "guest": "Si", "share": 0.4, "nitrogen": 0.2}, "what": "one periodic stack of amorphous Hf₀.₆Si₀.₄O₁.₄₅N₀.₃₆ and InAlAs₂(001), with two interfaces", "formula": "Al24Hf32In24As40N22O85Si21", "method": "A stack is periodic, with two abrupt interfaces on InAlAs₂(001), and has no native oxide, interlayer, hydrogen or fixed charge. Both of the channel's faces end in Al and In. The insulator has just enough extra anions to take the electrons of the faces' cut bonds. The channel is an unstrained, ordered cell of eight atoms, and not a random alloy. The insulator was melted and quenched between the faces by the learned potential PET-MAD, with every mass set to 25 u, under restraints that keep the channel whole, its back bonds free of anions, the anions apart and the film unpolarised. Then r²SCAN relaxed it for up to about eight steps at one k-point, with the channel's inner planes held, and lined up the two sides by the potentials at their atoms. The insulator's edges are medians over 6 cells of the glass alone, which PET-MAD quenched and r²SCAN relaxed. They are from PBE0 with 1/ε∞ of exact exchange, in one snapshot of PET-MAD's zero-point and 300 K vibrations. The channel's edges are HSE06's at r²SCAN's lattice, with the valence edge raised as spin–orbit coupling raises r²SCAN's. The code is our DFT code, but for the channel's lattice and spin–orbit shift and the glass's ε∞, which are VASP's.", "check_against_measurements": {"summary": "This method failed its check, against internal photoemission from one group on 12 channels and photoemission from seven groups on silicon. Between channels, a change in the insulator's conduction edge over the channel's valence edge was 0.68 eV off (root mean square), where 0.5 was allowed and predicting no change gives 0.70. A change of insulator was 0.69 eV off for electrons, against 0.64, and 0.87 for holes, against 0.92. Without silica, both were about twice as far off as predicting no change. Against internal photoemission, the conduction edges of insulators other than silica lay 0.5 eV too low on silicon, on average, and 0.5 eV too high on germanium. Barriers for holes were 0.7 eV too high on average, and Al₂O₃'s and HfO₂'s on silicon 0.9 to 2.3 eV too high. Nine of the alloy channels weren't compared, SiGe among them. The channel's gap, which the barrier for electrons subtracts, is unchecked, as are the density, the permittivity and the bonds.", "properties": {}}, "caveats": ["The potential feels no long-range field, and it sets where the ions near the interface end up, and so the interface's dipole. Melting eight pairs again in r²SCAN moved their mean barriers by up to 0.7 eV, and the standard errors leave that out.", "A stack has a gap if r²SCAN gives it over 0.3 eV at its one k-point. The others are averaged in, and the mean is unsound if they are the majority.", "By our own rule, a cell is partly crystallised if its cations' strongest Bragg peak is over half a perfect crystal's. Glassy ones have 0.15 to 0.4 of it, and some lie between.", "The hybrid's gaps of these glasses can miss those of real films by about 2 eV either way. Silica's is 9.9 eV against a measured 8.9 (Afanas'ev and Stesmans, 2000)."], "this_stack": {"electron_barrier_ev": 2.264, "hole_barrier_ev": 2.109, "r2scan_gap_at_one_k_point_ev": 1.635}, "mean_of_all_stacks": {"electron_barrier_ev": 1.953, "hole_barrier_ev": 2.42, "percent_with_a_gap": 100.0}, "partly_crystallised": false, "strongest_bragg_peak_of_the_cations": 0.21, "mean_atom_of_the_channel_faces": {"bonds_to_insulator_anions": 2.062, "bonds_to_insulator_cations": 0.125, "bonds_along_the_face": 0.0, "share_with_under_four_bonds": 0.0}, "largest_force_left_ev_angstrom": 0.057, "quench_ps": 13.8, "structure_from_learned_potential": {"lattice_angstrom": [[11.771, 0.0, 0.0], [0.0, 11.771, 0.0], [0.0, 0.0, 32.891]], "sites_fractional": [["Al", 0.033, 0.0266, 0.4482], ["In", 0.279, 0.3053, 0.4499], ["Al", 0.0033, 0.4897, 0.4435], ["In", 0.2203, 0.7164, 0.4469], ["Al", 0.4939, 0.0026, 0.4584], ["In", 0.7952, 0.279, 0.4513], ["Al", 0.5022, 0.4843, 0.4277], ["In", 0.6966, 0.7033, 0.4481], ["As", 0.1132, 0.3657, 0.3988], ["As", 0.3965, 0.1425, 0.4096], ["As", 0.1117, 0.8716, 0.4036], ["As", 0.3759, 0.6279, 0.3965], ["As", 0.6379, 0.3575, 0.3988], ["As", 0.8973, 0.1301, 0.4035], ["As", 0.5974, 0.8693, 0.4055], ["As", 0.8811, 0.6298, 0.4074], ["Al", 0.0001, 0.2471, 0.3551], ["In", 0.2572, 0.0061, 0.3621], ["Al", 0.9966, 0.7507, 0.3583], ["In", 0.243, 0.4953, 0.3553], ["Al", 0.5036, 0.2466, 0.3575], ["In", 0.7465, 0.9959, 0.3615], ["Al", 0.4975, 0.7525, 0.3558], ["In", 0.7563, 0.5047, 0.3571], ["As", 0.1142, 0.125, 0.3131], ["As", 0.3858, 0.375, 0.3131], ["As", 0.1142, 0.625, 0.3131], ["As", 0.3858, 0.875, 0.3131], ["As", 0.6142, 0.125, 0.3131], ["As", 0.8858, 0.375, 0.3131], ["As", 0.6142, 0.625, 0.3131], ["As", 0.8858, 0.875, 0.3131], ["Al", 0.0, 0.0, 0.2684], ["In", 0.25, 0.25, 0.2684], ["Al", 0.0, 0.5, 0.2684], ["In", 0.25, 0.75, 0.2684], ["Al", 0.5, 0.0, 0.2684], ["In", 0.75, 0.25, 0.2684], ["Al", 0.5, 0.5, 0.2684], ["In", 0.75, 0.75, 0.2684], ["As", 0.1142, 0.375, 0.2237], ["As", 0.3858, 0.125, 0.2237], ["As", 0.1142, 0.875, 0.2237], ["As", 0.3858, 0.625, 0.2237], ["As", 0.6142, 0.375, 0.2237], ["As", 0.8858, 0.125, 0.2237], ["As", 0.6142, 0.875, 0.2237], ["As", 0.8858, 0.625, 0.2237], ["Al", 0.0, 0.25, 0.1789], ["In", 0.25, 0.0, 0.1789], ["Al", 0.0, 0.75, 0.1789], ["In", 0.25, 0.5, 0.1789], ["Al", 0.5, 0.25, 0.1789], ["In", 0.75, 0.0, 0.1789], ["Al", 0.5, 0.75, 0.1789], ["In", 0.75, 0.5, 0.1789], ["As", 0.1142, 0.125, 0.1342], ["As", 0.3858, 0.375, 0.1342], ["As", 0.1142, 0.625, 0.1342], ["As", 0.3858, 0.875, 0.1342], ["As", 0.6142, 0.125, 0.1342], ["As", 0.8858, 0.375, 0.1342], ["As", 0.6142, 0.625, 0.1342], ["As", 0.8858, 0.875, 0.1342], ["Al", 0.0006, 0.9981, 0.0862], ["In", 0.2514, 0.25, 0.0895], ["Al", 0.9975, 0.5029, 0.0904], ["In", 0.2491, 0.7569, 0.0848], ["Al", 0.495, 0.0034, 0.0885], ["In", 0.7529, 0.2477, 0.0894], ["Al", 0.4911, 0.5078, 0.0888], ["In", 0.7486, 0.7563, 0.0894], ["As", 0.1072, 0.3718, 0.0471], ["As", 0.3869, 0.1339, 0.0417], ["As", 0.1234, 0.8908, 0.0358], ["As", 0.3896, 0.636, 0.0361], ["As", 0.6108, 0.3791, 0.0498], ["As", 0.875, 0.1159, 0.0414], ["As", 0.618, 0.8876, 0.0453], ["As", 0.8919, 0.6349, 0.0459], ["Al", 0.0002, 0.2354, 0.0018], ["In", 0.2464, 0.0467, 0.9871], ["Al", 0.0082, 0.751, 0.9961], ["In", 0.2251, 0.5123, 0.003], ["Al", 0.5119, 0.2618, 0.9998], ["In", 0.7117, 0.0305, 0.9916], ["Al", 0.5416, 0.7611, 0.9927], ["In", 0.7328, 0.5219, 0.0109], ["Hf", 0.7734, 0.2053, 0.7881], ["Hf", 0.0128, 0.1079, 0.7627], ["Si", 0.457, 0.9229, 0.7671], ["O", 0.2806, 0.1616, 0.5281], ["Hf", 0.8466, 0.3828, 0.9148], ["N", 0.1845, 0.3544, 0.5015], ["N", 0.933, 0.3864, 0.6606], ["O", 0.4605, 0.0223, 0.8041], ["O", 0.1291, 0.289, 0.8631], ["Hf", 0.2685, 0.9464, 0.6899], ["O", 0.742, 0.0613, 0.5673], ["O", 0.3644, 0.662, 0.8521], ["Si", 0.5653, 0.4341, 0.5927], ["O", 0.0965, 0.1855, 0.6608], ["Hf", 0.6699, 0.6061, 0.9198], ["O", 0.3503, 0.4368, 0.8953], ["O", 0.499, 0.796, 0.7805], ["O", 0.4145, 0.2658, 0.7625], ["Hf", 0.7148, 0.9971, 0.7204], ["Hf", 0.1099, 0.2844, 0.9256], ["N", 0.6905, 0.8851, 0.8138], ["Si", 0.3398, 0.4888, 0.571], ["Hf", 0.798, 0.5061, 0.6502], ["O", 0.2999, 0.5055, 0.6178], ["O", 0.6119, 0.1923, 0.8184], ["Hf", 0.9882, 0.268, 0.6111], ["O", 0.0938, 0.6935, 0.656], ["O", 0.6837, 0.4914, 0.6063], ["Si", 0.2525, 0.0443, 0.5048], ["Hf", 0.4527, 0.5754, 0.5049], ["N", 0.7101, 0.4052, 0.69], ["O", 0.695, 0.6615, 0.7777], ["Hf", 0.7451, 0.2456, 0.5625], ["O", 0.654, 0.8228, 0.5797], ["O", 0.1515, 0.5613, 0.7192], ["O", 0.8369, 0.0436, 0.7672], ["O", 0.2808, 0.1324, 0.7043], ["O", 0.1446, 0.4531, 0.9411], ["Si", 0.138, 0.7872, 0.6219], ["Si", 0.4396, 0.3962, 0.7723], ["N", 0.7642, 0.1875, 0.5028], ["Si", 0.3608, 0.4154, 0.6488], ["Hf", 0.9896, 0.4011, 0.7212], ["O", 0.4356, 0.8739, 0.5728], ["O", 0.787, 0.6271, 0.6969], ["Si", 0.4596, 0.944, 0.9223], ["O", 0.8923, 0.8977, 0.6416], ["Hf", 0.3154, 0.507, 0.843], ["O", 0.3494, 0.4717, 0.6936], ["N", 0.7067, 0.4875, 0.8715], ["Si", 0.9947, 0.2827, 0.8518], ["O", 0.0494, 0.7973, 0.5834], ["O", 0.1982, 0.9526, 0.5378], ["O", 0.9084, 0.6719, 0.8164], ["Hf", 0.7812, 0.7078, 0.5602], ["O", 0.5314, 0.466, 0.748], ["Si", 0.2067, 0.2399, 0.6842], ["O", 0.1693, 0.1482, 0.7847], ["Hf", 0.825, 0.5069, 0.8237], ["N", 0.4817, 0.521, 0.563], ["O", 0.765, 0.7369, 0.9114], ["Hf", 0.0706, 0.6638, 0.8406], ["N", 0.2768, 0.5637, 0.5321], ["O", 0.6979, 0.2532, 0.8957], ["O", 0.959, 0.0993, 0.6087], ["O", 0.3431, 0.0015, 0.935], ["Hf", 0.8554, 0.9446, 0.826], ["O", 0.3673, 0.9857, 0.4869], ["N", 0.6139, 0.9712, 0.4928], ["O", 0.4073, 0.9219, 0.6609], ["O", 0.2924, 0.2958, 0.6508], ["O", 0.1598, 0.7798, 0.8156], ["N", 0.3184, 0.9466, 0.7537], ["O", 0.934, 0.5288, 0.9269], ["Si", 0.595, 0.1851, 0.9198], ["Hf", 0.6157, 0.3524, 0.8482], ["O", 0.5803, 0.5712, 0.4604], ["Si", 0.9197, 0.4536, 0.5315], ["O", 0.148, 0.7675, 0.5041], ["O", 0.5537, 0.0508, 0.9003], ["O", 0.1239, 0.2681, 0.577], ["Hf", 0.295, 0.7934, 0.5457], ["O", 0.4312, 0.3547, 0.9686], ["Hf", 0.8701, 0.6883, 0.7527], ["O", 0.6, 0.3233, 0.5656], ["N", 0.0262, 0.7445, 0.7376], ["O", 0.7872, 0.8368, 0.7229], ["O", 0.9514, 0.2351, 0.8966], ["O", 0.582, 0.7007, 0.8446], ["O", 0.9361, 0.8099, 0.9565], ["Si", 0.1232, 0.6938, 0.7045], ["O", 0.0134, 0.9569, 0.7983], ["O", 0.6931, 0.1754, 0.7324], ["N", 0.8885, 0.3458, 0.564], ["O", 0.0485, 0.5034, 0.5384], ["N", 0.9157, 0.2551, 0.7371], ["N", 0.153, 0.917, 0.643], ["O", 0.161, 0.0718, 0.469], ["Hf", 0.7944, 0.2533, 0.6893], ["O", 0.9495, 0.3232, 0.9632], ["N", 0.0871, 0.0005, 0.7205], ["N", 0.6041, 0.1684, 0.9695], ["O", 0.6022, 0.7332, 0.6549], ["Hf", 0.7639, 0.7815, 0.6638], ["N", 0.8845, 0.5126, 0.7559], ["O", 0.1246, 0.5579, 0.4663], ["O", 0.4587, 0.8621, 0.8808], ["O", 0.7715, 0.0816, 0.8409], ["O", 0.492, 0.2671, 0.8989], ["Si", 0.2243, 0.2809, 0.5439], ["O", 0.5543, 0.9696, 0.7362], ["Si", 0.6215, 0.7612, 0.8023], ["O", 0.2276, 0.7828, 0.7125], ["O", 0.403, 0.4402, 0.4643], ["N", 0.4185, 0.7442, 0.5044], ["Hf", 0.3197, 0.1239, 0.7662], ["O", 0.6668, 0.7169, 0.5117], ["O", 0.1588, 0.5309, 0.8265], ["Hf", 0.0349, 0.8675, 0.5306], ["Hf", 0.6979, 0.4881, 0.742], ["Hf", 0.5538, 0.8408, 0.5287], ["Hf", 0.6046, 0.0287, 0.8392], ["O", 0.8222, 0.6702, 0.6192], ["Hf", 0.7935, 0.0332, 0.6252], ["Si", 0.0624, 0.5671, 0.9347], ["O", 0.0919, 0.6344, 0.9777], ["O", 0.5066, 0.6547, 0.9143], ["Si", 0.3824, 0.3284, 0.9236], ["O", 0.7278, 0.4632, 0.9509], ["N", 0.9305, 0.4118, 0.8532], ["Si", 0.1628, 0.496, 0.5105], ["O", 0.1073, 0.164, 0.9724], ["N", 0.7194, 0.3804, 0.7958], ["O", 0.4614, 0.4134, 0.8221], ["O", 0.1032, 0.651, 0.8988], ["O", 0.2756, 0.2453, 0.9274], ["O", 0.3143, 0.466, 0.7705], ["Si", 0.2455, 0.4603, 0.7258], ["O", 0.9472, 0.2047, 0.8145], ["N", 0.165, 0.3429, 0.7181], ["O", 0.6374, 0.6538, 0.9807], ["O", 0.8642, 0.837, 0.5355], ["O", 0.4895, 0.3977, 0.6329], ["Si", 0.8422, 0.8488, 0.9232], ["O", 0.7734, 0.2148, 0.626], ["O", 0.9503, 0.9862, 0.4905], ["O", 0.8493, 0.0791, 0.6835], ["O", 0.9006, 0.8833, 0.8791], ["Si", 0.4721, 0.7227, 0.8738], ["Hf", 0.1335, 0.8675, 0.7652], ["Hf", 0.5351, 0.8639, 0.6296], ["N", 0.6677, 0.9522, 0.6571], ["Hf", 0.7746, 0.0206, 0.51], ["O", 0.9146, 0.4186, 0.4802], ["O", 0.5154, 0.869, 0.9575], ["O", 0.254, 0.7413, 0.6001], ["Hf", 0.0229, 0.0134, 0.6625], ["O", 0.3284, 0.3513, 0.5643], ["O", 0.8392, 0.5646, 0.5358], ["O", 0.7665, 0.9537, 0.9392]]}, "structure_after_r2scan": {"lattice_angstrom": [[11.771, 0.0, 0.0], [0.0, 11.771, 0.0], [0.0, 0.0, 32.891]], "sites_fractional": [["Al", 0.0291, 0.0141, 0.4524], ["In", 0.2793, 0.3044, 0.4525], ["Al", 0.0068, 0.4846, 0.4451], ["In", 0.2448, 0.7148, 0.4537], ["Al", 0.4895, 0.9995, 0.4599], ["In", 0.7928, 0.2751, 0.4515], ["Al", 0.499, 0.48, 0.4267], ["In", 0.6956, 0.7009, 0.4497], ["As", 0.1142, 0.3597, 0.4001], ["As", 0.3948, 0.1413, 0.4109], ["As", 0.1195, 0.8631, 0.4082], ["As", 0.3744, 0.6225, 0.3954], ["As", 0.637, 0.3527, 0.3986], ["As", 0.8987, 0.1237, 0.4057], ["As", 0.5959, 0.867, 0.4066], ["As", 0.8828, 0.6279, 0.4094], ["Al", 0.9988, 0.2443, 0.356], ["In", 0.2536, 0.003, 0.3637], ["Al", 0.9999, 0.7509, 0.3602], ["In", 0.2389, 0.4917, 0.3555], ["Al", 0.5013, 0.2445, 0.3575], ["In", 0.7457, 0.9945, 0.3621], ["Al", 0.496, 0.7492, 0.3561], ["In", 0.7557, 0.5041, 0.3582], ["As", 0.1142, 0.125, 0.3131], ["As", 0.3858, 0.375, 0.3131], ["As", 0.1142, 0.625, 0.3131], ["As", 0.3858, 0.875, 0.3131], ["As", 0.6142, 0.125, 0.3131], ["As", 0.8858, 0.375, 0.3131], ["As", 0.6142, 0.625, 0.3131], ["As", 0.8858, 0.875, 0.3131], ["Al", 0.0, 0.0, 0.2684], ["In", 0.25, 0.25, 0.2684], ["Al", 0.0, 0.5, 0.2684], ["In", 0.25, 0.75, 0.2684], ["Al", 0.5, 0.0, 0.2684], ["In", 0.75, 0.25, 0.2684], ["Al", 0.5, 0.5, 0.2684], ["In", 0.75, 0.75, 0.2684], ["As", 0.1142, 0.375, 0.2237], ["As", 0.3858, 0.125, 0.2237], ["As", 0.1142, 0.875, 0.2237], ["As", 0.3858, 0.625, 0.2237], ["As", 0.6142, 0.375, 0.2237], ["As", 0.8858, 0.125, 0.2237], ["As", 0.6142, 0.875, 0.2237], ["As", 0.8858, 0.625, 0.2237], ["Al", 0.0, 0.25, 0.1789], ["In", 0.25, 0.0, 0.1789], ["Al", 0.0, 0.75, 0.1789], ["In", 0.25, 0.5, 0.1789], ["Al", 0.5, 0.25, 0.1789], ["In", 0.75, 0.0, 0.1789], ["Al", 0.5, 0.75, 0.1789], ["In", 0.75, 0.5, 0.1789], ["As", 0.1142, 0.125, 0.1342], ["As", 0.3858, 0.375, 0.1342], ["As", 0.1142, 0.625, 0.1342], ["As", 0.3858, 0.875, 0.1342], ["As", 0.6142, 0.125, 0.1342], ["As", 0.8858, 0.375, 0.1342], ["As", 0.6142, 0.625, 0.1342], ["As", 0.8858, 0.875, 0.1342], ["Al", 0.0004, 0.9974, 0.0865], ["In", 0.2514, 0.2495, 0.0898], ["Al", 0.9981, 0.5023, 0.0906], ["In", 0.2488, 0.7569, 0.085], ["Al", 0.4952, 0.0028, 0.0886], ["In", 0.7527, 0.2472, 0.09], ["Al", 0.4916, 0.5073, 0.0888], ["In", 0.7487, 0.7555, 0.0899], ["As", 0.1064, 0.37, 0.0477], ["As", 0.3864, 0.1324, 0.0424], ["As", 0.1233, 0.8906, 0.0364], ["As", 0.3888, 0.6349, 0.0364], ["As", 0.6111, 0.3776, 0.0505], ["As", 0.8711, 0.1124, 0.0426], ["As", 0.6155, 0.8833, 0.046], ["As", 0.8921, 0.6343, 0.0468], ["Al", 0.9971, 0.2326, 0.0039], ["In", 0.2454, 0.0473, 0.9875], ["Al", 0.0084, 0.749, 0.9977], ["In", 0.2257, 0.5097, 0.0037], ["Al", 0.511, 0.2603, 0.0008], ["In", 0.7085, 0.0254, 0.9927], ["Al", 0.5393, 0.7563, 0.9934], ["In", 0.7348, 0.5198, 0.0117], ["Hf", 0.775, 0.2036, 0.7883], ["Hf", 0.0149, 0.1036, 0.7653], ["Si", 0.4591, 0.9177, 0.769], ["O", 0.2708, 0.1444, 0.5354], ["Hf", 0.8449, 0.3803, 0.9162], ["N", 0.1866, 0.3461, 0.505], ["N", 0.93, 0.3792, 0.6621], ["O", 0.4628, 0.0169, 0.8062], ["O", 0.1295, 0.2885, 0.8655], ["Hf", 0.2731, 0.9398, 0.6915], ["O", 0.752, 0.052, 0.5668], ["O", 0.3634, 0.652, 0.8541], ["Si", 0.5676, 0.438, 0.5942], ["O", 0.1016, 0.1818, 0.663], ["Hf", 0.668, 0.6013, 0.921], ["O", 0.3451, 0.4295, 0.8967], ["O", 0.4998, 0.7909, 0.783], ["O", 0.4153, 0.2616, 0.7649], ["Hf", 0.7179, 0.9918, 0.7223], ["Hf", 0.1073, 0.2815, 0.9279], ["N", 0.6911, 0.8804, 0.8165], ["Si", 0.3416, 0.4802, 0.5716], ["Hf", 0.8004, 0.5043, 0.6516], ["O", 0.3003, 0.4929, 0.6188], ["O", 0.6144, 0.1891, 0.8201], ["Hf", 0.9939, 0.2658, 0.6127], ["O", 0.0827, 0.6934, 0.6611], ["O", 0.6825, 0.5071, 0.6063], ["Si", 0.2462, 0.0307, 0.5087], ["Hf", 0.4667, 0.5753, 0.505], ["N", 0.7109, 0.4052, 0.6909], ["O", 0.6956, 0.6583, 0.7798], ["Hf", 0.745, 0.2377, 0.5639], ["O", 0.6469, 0.8181, 0.5786], ["O", 0.1534, 0.5578, 0.7218], ["O", 0.837, 0.0397, 0.7691], ["O", 0.2833, 0.1259, 0.7069], ["O", 0.1419, 0.4506, 0.9428], ["Si", 0.1324, 0.7831, 0.6261], ["Si", 0.4398, 0.392, 0.7744], ["N", 0.7523, 0.1848, 0.503], ["Si", 0.3659, 0.4108, 0.6507], ["Hf", 0.9884, 0.3947, 0.7226], ["O", 0.4233, 0.8477, 0.575], ["O", 0.7945, 0.6229, 0.6986], ["Si", 0.4573, 0.9387, 0.9233], ["O", 0.8943, 0.8954, 0.6436], ["Hf", 0.3114, 0.4988, 0.8438], ["O", 0.3511, 0.4689, 0.6954], ["N", 0.7078, 0.4814, 0.8735], ["Si", 0.9952, 0.2809, 0.8539], ["O", 0.0487, 0.7949, 0.5865], ["O", 0.1945, 0.9279, 0.5371], ["O", 0.9077, 0.6691, 0.8187], ["Hf", 0.7575, 0.6767, 0.563], ["O", 0.5327, 0.4626, 0.7508], ["Si", 0.2123, 0.2346, 0.6862], ["O", 0.1728, 0.1418, 0.7876], ["Hf", 0.8264, 0.5035, 0.8256], ["N", 0.4811, 0.5199, 0.5645], ["O", 0.7641, 0.7322, 0.914], ["Hf", 0.0711, 0.6666, 0.8418], ["N", 0.2712, 0.5598, 0.5364], ["O", 0.6944, 0.2482, 0.8976], ["O", 0.9576, 0.1008, 0.6124], ["O", 0.3416, 0.997, 0.9365], ["Hf", 0.8566, 0.9403, 0.8279], ["O", 0.3655, 0.9855, 0.4892], ["N", 0.6055, 0.9607, 0.4951], ["O", 0.4116, 0.9086, 0.6638], ["O", 0.3041, 0.2879, 0.6545], ["O", 0.1629, 0.7861, 0.8204], ["N", 0.32, 0.941, 0.756], ["O", 0.93, 0.5258, 0.9311], ["Si", 0.5917, 0.1802, 0.9215], ["Hf", 0.6156, 0.3483, 0.8493], ["O", 0.5835, 0.5661, 0.4572], ["Si", 0.9166, 0.4407, 0.5314], ["O", 0.1333, 0.7413, 0.5073], ["O", 0.5512, 0.0452, 0.9017], ["O", 0.133, 0.274, 0.582], ["Hf", 0.2757, 0.7641, 0.5494], ["O", 0.4293, 0.3526, 0.97], ["Hf", 0.8727, 0.6844, 0.7549], ["O", 0.6076, 0.3264, 0.569], ["N", 0.0315, 0.7392, 0.7441], ["O", 0.7916, 0.8324, 0.7246], ["O", 0.9512, 0.2322, 0.8985], ["O", 0.5815, 0.6953, 0.8471], ["O", 0.9351, 0.8082, 0.9586], ["Si", 0.123, 0.6907, 0.7085], ["O", 0.0151, 0.9557, 0.8008], ["O", 0.6928, 0.172, 0.7337], ["N", 0.8904, 0.3327, 0.565], ["O", 0.0421, 0.4971, 0.5388], ["N", 0.9117, 0.2523, 0.7392], ["N", 0.1523, 0.913, 0.6468], ["O", 0.153, 0.0654, 0.4743], ["Hf", 0.7907, 0.2497, 0.6897], ["O", 0.9476, 0.3197, 0.9652], ["N", 0.0872, 0.9979, 0.7233], ["N", 0.6008, 0.1635, 0.9713], ["O", 0.6081, 0.7223, 0.6557], ["Hf", 0.7692, 0.7778, 0.6651], ["N", 0.8853, 0.5074, 0.7582], ["O", 0.1308, 0.5453, 0.4676], ["O", 0.4538, 0.8544, 0.8827], ["O", 0.7734, 0.0759, 0.8433], ["O", 0.4874, 0.26, 0.9008], ["Si", 0.2293, 0.2723, 0.5469], ["O", 0.5573, 0.9645, 0.7385], ["Si", 0.6219, 0.7569, 0.8048], ["O", 0.2284, 0.7787, 0.7152], ["O", 0.4069, 0.4407, 0.4666], ["N", 0.3962, 0.7356, 0.5015], ["Hf", 0.3219, 0.1187, 0.7683], ["O", 0.6254, 0.685, 0.5169], ["O", 0.1564, 0.5324, 0.8273], ["Hf", 0.0181, 0.8396, 0.5312], ["Hf", 0.6978, 0.4873, 0.7433], ["Hf", 0.5357, 0.8318, 0.53], ["Hf", 0.6067, 0.0262, 0.8408], ["O", 0.8252, 0.6671, 0.6201], ["Hf", 0.7923, 0.0279, 0.6265], ["Si", 0.0591, 0.5644, 0.9365], ["O", 0.0915, 0.6321, 0.9795], ["O", 0.504, 0.65, 0.9169], ["Si", 0.379, 0.3228, 0.9253], ["O", 0.7239, 0.4583, 0.9526], ["N", 0.9299, 0.4092, 0.8565], ["Si", 0.1614, 0.4887, 0.5128], ["O", 0.1047, 0.1609, 0.9753], ["N", 0.7207, 0.3779, 0.7974], ["O", 0.4612, 0.4086, 0.8242], ["O", 0.0973, 0.6474, 0.9001], ["O", 0.2728, 0.2395, 0.9313], ["O", 0.3142, 0.4612, 0.7724], ["Si", 0.2466, 0.4561, 0.7271], ["O", 0.9484, 0.2036, 0.8165], ["N", 0.1667, 0.338, 0.7196], ["O", 0.6372, 0.6502, 0.9826], ["O", 0.8583, 0.7826, 0.5337], ["O", 0.4963, 0.4004, 0.6354], ["Si", 0.8415, 0.8443, 0.9249], ["O", 0.7608, 0.2056, 0.6277], ["O", 0.9392, 0.9689, 0.4935], ["O", 0.8464, 0.0752, 0.6853], ["O", 0.9007, 0.8777, 0.8811], ["Si", 0.4697, 0.7155, 0.8757], ["Hf", 0.1391, 0.8669, 0.7684], ["Hf", 0.5366, 0.8499, 0.6305], ["N", 0.6703, 0.941, 0.6584], ["Hf", 0.765, 0.0197, 0.5086], ["O", 0.916, 0.4076, 0.4804], ["O", 0.515, 0.8669, 0.9591], ["O", 0.2471, 0.7288, 0.6069], ["Hf", 0.0237, 0.0123, 0.6651], ["O", 0.3387, 0.3419, 0.5643], ["O", 0.8229, 0.5404, 0.5359], ["O", 0.7652, 0.9494, 0.9406]]}, "definitions": "The barrier for holes is the channel's valence edge less the insulator's, and that for electrons is the insulator's conduction edge less the channel's. By our own rule, the glass's valence edge passes over one filled level for every 20 anions, which in oxides usually puts it 0.2 to 0.7 eV under the highest, and with nitrogen can put it further. Its conduction edge passes over up to as many empty levels that are spread over fewer than ten atoms.", "run_times": ["r²SCAN and HSE06 on the channel's crystal in our DFT code (8 atoms): 322 s on 16 vCPUs (Intel Xeon).", "melt, quench and vibrations of the glass with PET-MAD, 6 runs (107 atoms): 1,753 to 2,466 s each on 4 vCPUs (AMD EPYC).", "r²SCAN relaxation of the glass in our DFT code, 6 runs (107 atoms): 233 to 1,098 s each on 16 vCPUs (Intel Xeon).", "levels of the glass in our DFT code, once with HSE06 and twice with dielectric-dependent PBE0, 6 runs (107 atoms): 593 to 858 s each on 16 vCPUs (Intel Xeon).", "melt and quench of the insulator on the channel with PET-MAD, 10 runs (248 atoms): 673 to 1,299 s each on 16 vCPUs (AMD EPYC, Intel Xeon).", "r²SCAN relaxation of the stack in our DFT code, 10 runs (248 atoms): 356 to 1,072 s each on 16 vCPUs (AMD EPYC, Intel Xeon)."]}